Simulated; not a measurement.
{"formula": "CdGa4Sb4S", "space_group": "R3m", "property": "lattice thermal conductivity", "of": {"temperature_K": 600}, "method": {"name": "the phonons' Boltzmann equation with three-phonon, four-phonon and isotope scattering, and wave-like tunnelling between branches, on forces from r²SCAN+rVV10", "program": "The DFT code, phono3py 4.13 and FourPhonon 1.3, with our own scripts for the force constants", "known_error": "In our test of r²SCAN near 300 K on 44 crystals that are bonded in three dimensions, it lay typically 13% above single crystals' measured values and 50% above polycrystals', and one in ten was off by a factor of 2."}, "notes": ["The crystal is taken as perfectly ordered, and any mixing of its elements on one kind of site, as in a solid solution, would usually lower the conductivity, and greatly if their masses differ widely.", "The conductivity is a mean over directions, for the perfect lattice as it is at 0 K, whether or not that survives to this temperature.", "The force constants were fitted to the forces in 142 randomly displaced supercells, with Born charges found by perturbation theory with r²SCAN.", "The strongest bonds set the cubic forces' share, which says little of a loosely held atom.", "The carriers' medians are weighted by the heat that each mode carries, and that of the free path needn't be the product of the other two. These medians follow whichever modes still carry the heat, so more scattering can raise them.", "Branches are counted from the lowest at each wavevector.", "The phonons' mesh has 867 wavevectors, and a listed mode's share of the heat is that of all its equivalent wavevectors together. The modes nearest Γ also stand for the longer waves that the mesh misses, so their shares, and those of the lowest frequencies, depend on the mesh. The four-phonon rates are sampled at random, so the lifetime and share of a mode that is scattered mostly that way can be far off.", "Tunnelling between branches is in the conductivity, and is left out of the shares of the heat and of the medians.", "The grains' walls are taken to scatter every phonon. The values by axis within one grain have the bulk crystal's tunnelling.", "An element's sites are numbered in the order in which the structure lists them.", "Wavevectors q are in the reciprocal axes of the conventional cell.", "The values leave out spin–orbit coupling.", "The remaining notes are on the crystal's structure and ground state.", "The ground state's two gaps alone don't show whether spin–orbit coupling has inverted the bands.", "With spin–orbit coupling a gap in r²SCAN+rVV10 is usually too narrow, unless the bands are inverted, so it needn't be nearer the real one than the gap without."], "caution": "The crystal's structure or ground state is in some doubt; see the notes after the results.", "structure": {"cell": {"a": 4.289, "c": 52.38}, "sites": [["Cd", "3a", 0, 0, 0], ["Ga", "3a", 0, 0, 0.1961], ["Ga", "3a", 0, 0, 0.3946], ["Ga", "3a", 0, 0, 0.5969], ["Ga", "3a", 0, 0, 0.7952], ["Sb", "3a", 0, 0, 0.1455], ["Sb", "3a", 0, 0, 0.5463], ["Sb", "3a", 0, 0, 0.7446], ["Sb", "3a", 0, 0, 0.9471], ["S", "3a", 0, 0, 0.3504]], "relaxed_in": "r²SCAN+rVV10", "starting_structure": "a calculated one, made by putting other elements into a structure from the Materials Project or the Crystallography Open Database and relaxing it with the learned potential PET-OMat"}, "values": {"conductivity_W_per_m_K": 5.4, "conductivity_by_axis_W_per_m_K": {"a": 6.0, "b": 6.0, "c": 4.0}, "isotopically_pure_conductivity_W_per_m_K": 5.4, "conductivity_in_100_nm_grains_W_per_m_K": 3.0, "conductivity_by_axis_within_one_100_nm_grain_W_per_m_K": {"a": 3.6, "b": 3.6, "c": 1.9}, "frequency_below_which_heat_is_carried_in_100_nm_grains_cm-1": {"50%": 55, "90%": 105}, "percent_of_heat_by_the_lowest_three_branches_in_100_nm_grains": 36, "lattice_thermal_diffusivity_mm2_per_s": 3.6, "isochoric_heat_capacity_MJ_per_m3_K": 1.47, "heat_carriers": {"median_free_path_nm": 62, "median_speed_km_per_s": 2.1, "median_lifetime_ps": 32, "percent_of_heat_capacity_that_carries_half_the_heat": 1.1}, "frequency_below_which_heat_is_carried_cm-1": {"50%": 36, "90%": 86}, "percent_of_heat_by_frequency_cm-1": {"0 to 20": 14, "20 to 40": 41, "40 to 60": 19, "60 to 80": 15, "80 to 100": 5, "100 to 120": 3, "over 120": 4}, "percent_of_heat_by_branch": {"1": 21, "2": 21, "3": 12, "4": 5, "5": 8, "6": 4, "7 to 30": 30}, "modes_that_carry_the_most_heat": [{"branch": 3, "at": "q = (1/17, 0, 0)", "equivalent_wavevectors": 6, "frequency_cm-1": 23, "speed_km_per_s": 4.4, "lifetime_ps": 100, "percent_of_heat": 6.0}, {"branch": 1, "at": "q = (1/17, 0, 0)", "equivalent_wavevectors": 6, "frequency_cm-1": 11, "speed_km_per_s": 2.2, "lifetime_ps": 290, "percent_of_heat": 4.3}, {"branch": 2, "at": "q = (1/17, 0, 0)", "equivalent_wavevectors": 6, "frequency_cm-1": 12, "speed_km_per_s": 2.4, "lifetime_ps": 230, "percent_of_heat": 4.0}, {"branch": 2, "at": "q = (1/17, 0, 1)", "equivalent_wavevectors": 6, "frequency_cm-1": 20, "speed_km_per_s": 2.4, "lifetime_ps": 130, "percent_of_heat": 2.5}, {"branch": 2, "at": "q = (0, 1/17, 1)", "equivalent_wavevectors": 6, "frequency_cm-1": 22, "speed_km_per_s": 2.6, "lifetime_ps": 100, "percent_of_heat": 2.3}, {"branch": 5, "at": "q = (0, 0, 1)", "equivalent_wavevectors": 2, "frequency_cm-1": 29, "speed_km_per_s": 4.5, "lifetime_ps": 72, "percent_of_heat": 2.2}, {"branch": 1, "at": "q = (0, 1/17, 1)", "equivalent_wavevectors": 6, "frequency_cm-1": 15, "speed_km_per_s": 1.8, "lifetime_ps": 180, "percent_of_heat": 2.0}, {"branch": 1, "at": "q = (1/17, 1/17, 1)", "equivalent_wavevectors": 12, "frequency_cm-1": 25, "speed_km_per_s": 2.4, "lifetime_ps": 68, "percent_of_heat": 1.9}], "heat_capacity_weighted_anharmonic_linewidth_percent_of_frequency": 2.1, "cubic_forces_at_classical_thermal_displacements_percent_of_harmonic": 26, "four_phonon_percent_of_heat_carrying_phonons_scattering": 28, "tunnelling_percent_of_conductivity": 2}, "ground_state": {"method": "r²SCAN+rVV10", "program": "dft", "energy_above_hull_meV_per_atom": 8, "magnetic_order": "none"}, "notes_on_the_results": {"notes": ["The conductivity would be 44% higher without four-phonon scattering, and 1% lower in the relaxation-time approximation.", "Our own correction for the longest sound waves, which phono3py's mesh samples poorly, gives 12% of the conductivity.", "Tunnelling isn't calculated again for the mean values without four-phonon scattering, with one isotope of each element and in grains, but is held at 0.12 W/(m K).", "By the fitted force constants, the lowest optical mode at Γ is 30 cm⁻¹, moving the atoms mostly perpendicular to c, with 51% of its kinetic energy on Sb (21% on Sb4 and 18% on Sb3), 31% on Ga (13% on Ga3 and 11% on Ga2) and 15% on Cd; and the lowest mode of the waves that double the cell, at q = (0, 0, 3/2), is 17 cm⁻¹, moving the atoms mostly perpendicular to c, with 61% of its kinetic energy on Sb (20% on Sb1 and 18% on Sb2) and 35% on Ga (11% on Ga4 and 10% on Ga1). Under 40 cm⁻¹ the fit can be off by tens of cm⁻¹, and can hide a weak instability.", "A separate calculation of its harmonic spectrum, by frozen waves, found no imaginary mode at its own wavevectors.", "The remaining notes are on the crystal's structure and ground state.", "In r²SCAN+rVV10, a gap as narrow as this crystal's is often half the real one, or less."]}, "run_times": {"this_property": ["Drawing of randomly displaced supercells: 1 s on 4 vCPUs (Intel Xeon).", "r²SCAN+rVV10 single point, 146 runs: from 21 s (30 atoms, 36 k-points) to 91 s (50 atoms, 24 k-points) on 16 vCPUs (AMD EPYC), summing to 1.7 h.", "r²SCAN DFPT permittivity and Born charges with their ground state (10 atoms, 169 k-points, 800-point k-mesh for the density and further k-points of its own for the field's response): 6.0 min on 16 vCPUs (AMD EPYC).", "phono3py and FourPhonon, phonon Boltzmann transport with three-phonon scattering and randomly sampled four-phonon processes, after a fit of force constants to given forces (10 atoms, 867 three-phonon q-points): 3.0 min on 16 vCPUs (AMD EPYC).", "Together these used 30 vCPU-hours."]}}